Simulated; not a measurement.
{"formula": "VAu5", "space_group": "Cmmm", "property": "Bader charges", "method": {"name": "r²SCAN, with Bader's analysis of the density", "program": "our DFT code", "known_error": "In our tests on over 100 crystals, our DFT code's and VASP's mean charges of an element differed by 0.01 e in the median, and by about 0.3 e at most, in perchlorates, where our DFT code's match a calculation with all the electrons."}, "notes": ["Sites are numbered by element in the order of the structure's list, and are given only where an element's atoms differ by 0.05 e or more.", "A Bader charge is not an oxidation state: in a salt it's usually smaller, and in an alloy it also counts how the atoms share the space.", "Our own script averages the atoms' charges, and gives any maximum of the density on a bond between two like atoms of a non-metal or metalloid to those atoms.", "Electrons between the atoms, as in an electride, count as an atom's unless the density has a maximum there.", "The values leave out spin–orbit coupling.", "The remaining notes are on the crystal's structure and ground state.", "r²SCAN can give a metal moments that are too large, or that the real one lacks, and can choose the wrong order."], "structure": {"cell": {"a": 4.17, "b": 12.298, "c": 4.03}, "sites": [["V", "2a", 0, 0, 0], ["Au", "2c", 0.5, 0, 0.5], ["Au", "4i", 0, 0.337, 0], ["Au", "4j", 0, 0.1628, 0.5]], "relaxed_in": "r²SCAN", "starting_structure": "a calculated one from the Alexandria database"}, "values": {"mean_charges_e": {"V": 1.27, "Au": -0.25}, "charges_of_unlike_sites_e": {"Au1": -0.35, "Au2": -0.22, "Au3": -0.25}, "mean_basin_volumes_Å3": {"V": 10.8, "Au": 18.5}}, "ground_state": {"method": "r²SCAN", "program": "our DFT code", "energy_above_hull_meV_per_atom": 39, "magnetic_order": "antiferromagnetic"}, "run_times": {"this_property": ["Our DFT code, r²SCAN single point with Bader charges (12 atoms, 420 k-points, spin-polarised): 1.7 min on 16 vCPUs (AMD EPYC)."]}}